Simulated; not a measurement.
{"series": "On surfaces of ZrF₄, a metal atom takes 1 NMe₂ in exchange for the surface's halide", "what_changes": "the face or the site", "about": "These values are gathered from the members' own records, and the series may have further members that aren't given here. A pair of members is compared in the methods that have both. The methods disagree on it if two put it in opposite orders, each by more than any stated margin, and it's otherwise too close to tell if one is within that margin. Signs are counted likewise. A percentage is null where the mean size is within the margin. Agreement between methods doesn't show that they're right.", "quantities": [{"quantity": "the energy to take up the last ligand from its acid, in eV", "methods_and_checks": ["A model of a step in thermal atomic layer etching. Materials and reagents are varied systematically, so this pair needn't be a known or workable etch. Each value is the energy of its equation's right side less the left, so a large positive one is a very unfavourable step. What isn't in square brackets is a gas. Each gas is the one written molecule, though some would condense or form dimers, as those of Al and Ga do strongly. Plane-wave PAW DFT, with no zero-point terms. Learned potentials proposed the structures, r²SCAN+rVV10 converged them, and any other method is a single point on those. RPBE has no dispersion term, so can put a state that dispersion binds, as it does a large adsorbed molecule, far too high. This sort missed our check against the temperatures at which chlorosilanes and TiCl₄ begin to etch fluoride powders, which tests only an order. Over 17 cases, the energy of an atom's whole removal from one flat face in r²SCAN+rVV10 put 28 of 38 like pairs (74%) in the measured order, where the mark was 75% and chance gives 50%. Those cases rest on seven slabs, and no other ligand or sort of surface was tested. With two or more ligands on the atom, one search alone can miss a far lower form. "], "members": [{"member": "amorphous ZrF₄", "note": "[surface] + HNMe₂ → [Zr with 1 NMe₂] + HF. NMe₂ is dimethylamide. Its own record lists a doubt.", "r²SCAN+rVV10": 0.74, "HSE06-D3(BJ)": 0.66, "rev-vdW-DF2": 0.72, "RPBE": 0.99, "ωB97M-V": 0.75}, {"member": "β-ZrF₄(-111)", "note": "[surface] + HNMe₂ → [Zr with 1 NMe₂] + HF. NMe₂ is dimethylamide.", "r²SCAN+rVV10": 0.79, "HSE06-D3(BJ)": 0.73, "rev-vdW-DF2": 0.77, "RPBE": 1.08, "ωB97M-V": 0.81}, {"member": "β-ZrF₄(100)", "note": "[surface] + HNMe₂ → [Zr with 1 NMe₂] + HF. NMe₂ is dimethylamide.", "r²SCAN+rVV10": 0.62, "HSE06-D3(BJ)": 0.56, "rev-vdW-DF2": 0.64, "RPBE": 1.12, "ωB97M-V": 0.66}, {"member": "β-ZrF₄(100) with one added ZrF₄ unit", "note": "[surface] + HNMe₂ → [Zr with 1 NMe₂] + HF. It starts from a rebuilt surface, 0.06 eV below the prepared one in r²SCAN+rVV10, in which the Zr atom has 6 F as neighbours. HSE06-D3(BJ), rev-vdW-DF2 and above all RPBE put the prepared surface below the rebuilt one, which shifts their values wherever only one side is rebuilt. With 1 NMe₂, the Zr atom has moved 2.2 Å from its place in the rebuilt surface. NMe₂ is dimethylamide.", "r²SCAN+rVV10": 0.55, "ωB97M-V": 0.64}]}, {"quantity": "the energy for the atom to leave with its ligands, in eV", "methods_and_checks": ["A model of a step in thermal atomic layer etching. Materials and reagents are varied systematically, so this pair needn't be a known or workable etch. Each value is the energy of its equation's right side less the left, so a large positive one is a very unfavourable step. What isn't in square brackets is a gas. Each gas is the one written molecule, though some would condense or form dimers, as those of Al and Ga do strongly. Plane-wave PAW DFT, with no zero-point terms. Learned potentials proposed the structures, r²SCAN+rVV10 converged them, and any other method is a single point on those. RPBE has no dispersion term, so can put a state that dispersion binds, as it does a large adsorbed molecule, far too high. This sort missed our check against the temperatures at which chlorosilanes and TiCl₄ begin to etch fluoride powders, which tests only an order. Over 17 cases, the energy of an atom's whole removal from one flat face in r²SCAN+rVV10 put 28 of 38 like pairs (74%) in the measured order, where the mark was 75% and chance gives 50%. Those cases rest on seven slabs, and no other ligand or sort of surface was tested. With two or more ligands on the atom, one search alone can miss a far lower form. "], "members": [{"member": "amorphous ZrF₄", "note": "[Zr with 1 NMe₂] → [vacancy] + ZrF₃(NMe₂). Its own record lists a doubt.", "r²SCAN+rVV10": 3.36, "HSE06-D3(BJ)": 3.14, "rev-vdW-DF2": 2.76, "ωB97M-V": 3.37}, {"member": "β-ZrF₄(-111)", "note": "[Zr with 1 NMe₂] → [vacancy] + ZrF₃(NMe₂).", "r²SCAN+rVV10": 3.08, "HSE06-D3(BJ)": 2.75, "rev-vdW-DF2": 2.34, "RPBE": 0.65, "ωB97M-V": 3.07}, {"member": "β-ZrF₄(100)", "note": "[Zr with 1 NMe₂] → [vacancy] + ZrF₃(NMe₂).", "r²SCAN+rVV10": 3.95, "HSE06-D3(BJ)": 3.6, "rev-vdW-DF2": 3.01, "RPBE": 0.73, "ωB97M-V": 3.97}, {"member": "β-ZrF₄(100) with one added ZrF₄ unit", "note": "[Zr with 1 NMe₂] → [vacancy] + ZrF₃(NMe₂). It starts from a rebuilt surface, 0.06 eV below the prepared one in r²SCAN+rVV10, in which the Zr atom has 6 F as neighbours. HSE06-D3(BJ), rev-vdW-DF2 and above all RPBE put the prepared surface below the rebuilt one, which shifts their values wherever only one side is rebuilt. With 1 NMe₂, the Zr atom has moved 2.2 Å from its place in the rebuilt surface.", "r²SCAN+rVV10": 2.68, "HSE06-D3(BJ)": 2.33, "rev-vdW-DF2": 1.97, "RPBE": 0.11, "ωB97M-V": 2.62}]}, {"quantity": "the energy of the whole removal from this site, in eV", "methods_and_checks": ["A model of a step in thermal atomic layer etching. Materials and reagents are varied systematically, so this pair needn't be a known or workable etch. Each value is the energy of its equation's right side less the left, so a large positive one is a very unfavourable step. What isn't in square brackets is a gas. Each gas is the one written molecule, though some would condense or form dimers, as those of Al and Ga do strongly. Plane-wave PAW DFT, with no zero-point terms. Learned potentials proposed the structures, r²SCAN+rVV10 converged them, and any other method is a single point on those. RPBE has no dispersion term, so can put a state that dispersion binds, as it does a large adsorbed molecule, far too high. This sort missed our check against the temperatures at which chlorosilanes and TiCl₄ begin to etch fluoride powders, which tests only an order. Over 17 cases, the energy of an atom's whole removal from one flat face in r²SCAN+rVV10 put 28 of 38 like pairs (74%) in the measured order, where the mark was 75% and chance gives 50%. Those cases rest on seven slabs, and no other ligand or sort of surface was tested. With two or more ligands on the atom, one search alone can miss a far lower form. "], "members": [{"member": "amorphous ZrF₄", "note": "[surface] + HNMe₂ → [vacancy] + ZrF₃(NMe₂) + HF. Its own record lists a doubt.", "r²SCAN+rVV10": 4.1, "HSE06-D3(BJ)": 3.8, "rev-vdW-DF2": 3.48, "ωB97M-V": 4.12}, {"member": "β-ZrF₄(-111)", "note": "[surface] + HNMe₂ → [vacancy] + ZrF₃(NMe₂) + HF.", "r²SCAN+rVV10": 3.87, "HSE06-D3(BJ)": 3.48, "rev-vdW-DF2": 3.11, "RPBE": 1.72, "ωB97M-V": 3.89}, {"member": "β-ZrF₄(100)", "note": "[surface] + HNMe₂ → [vacancy] + ZrF₃(NMe₂) + HF.", "r²SCAN+rVV10": 4.58, "HSE06-D3(BJ)": 4.16, "rev-vdW-DF2": 3.65, "RPBE": 1.85, "ωB97M-V": 4.64}, {"member": "β-ZrF₄(100) with one added ZrF₄ unit", "note": "[surface] + HNMe₂ → [vacancy] + ZrF₃(NMe₂) + HF. It starts from a rebuilt surface, 0.06 eV below the prepared one in r²SCAN+rVV10, in which the Zr atom has 6 F as neighbours. HSE06-D3(BJ), rev-vdW-DF2 and above all RPBE put the prepared surface below the rebuilt one, which shifts their values wherever only one side is rebuilt.", "r²SCAN+rVV10": 3.23, "HSE06-D3(BJ)": 2.6, "rev-vdW-DF2": 2.3, "ωB97M-V": 3.26}]}, {"quantity": "the energy to take up the last ligand from another reagent, in eV", "methods_and_checks": ["A model of a step in thermal atomic layer etching. Materials and reagents are varied systematically, so this pair needn't be a known or workable etch. Each value is the energy of its equation's right side less the left, so a large positive one is a very unfavourable step. What isn't in square brackets is a gas. Each gas is the one written molecule, though some would condense or form dimers, as those of Al and Ga do strongly. Plane-wave PAW DFT, with no zero-point terms. Learned potentials proposed the structures, r²SCAN+rVV10 converged them, and any other method is a single point on those. RPBE has no dispersion term, so can put a state that dispersion binds, as it does a large adsorbed molecule, far too high. This sort missed our check against the temperatures at which chlorosilanes and TiCl₄ begin to etch fluoride powders, which tests only an order. Over 17 cases, the energy of an atom's whole removal from one flat face in r²SCAN+rVV10 put 28 of 38 like pairs (74%) in the measured order, where the mark was 75% and chance gives 50%. Those cases rest on seven slabs, and no other ligand or sort of surface was tested. With two or more ligands on the atom, one search alone can miss a far lower form. "], "members": [{"member": "amorphous ZrF₄", "note": "[surface] + Ga(NMe₂)₃ → [Zr with 1 NMe₂] + GaF(NMe₂)₂. Its own record lists a doubt.", "r²SCAN+rVV10": 0.01, "HSE06-D3(BJ)": -0.03, "rev-vdW-DF2": 0.03, "RPBE": 0.08, "ωB97M-V": 0.05}, {"member": "β-ZrF₄(-111)", "note": "[surface] + Ga(NMe₂)₃ → [Zr with 1 NMe₂] + GaF(NMe₂)₂.", "r²SCAN+rVV10": 0.05, "HSE06-D3(BJ)": 0.05, "rev-vdW-DF2": 0.08, "RPBE": 0.16, "ωB97M-V": 0.12}, {"member": "β-ZrF₄(100)", "note": "[surface] + Ga(NMe₂)₃ → [Zr with 1 NMe₂] + GaF(NMe₂)₂.", "r²SCAN+rVV10": -0.11, "HSE06-D3(BJ)": -0.12, "rev-vdW-DF2": -0.05, "ωB97M-V": -0.04}, {"member": "β-ZrF₄(100) with one added ZrF₄ unit", "note": "[surface] + Ga(NMe₂)₃ → [Zr with 1 NMe₂] + GaF(NMe₂)₂. It starts from a rebuilt surface, 0.06 eV below the prepared one in r²SCAN+rVV10, in which the Zr atom has 6 F as neighbours. HSE06-D3(BJ), rev-vdW-DF2 and above all RPBE put the prepared surface below the rebuilt one, which shifts their values wherever only one side is rebuilt. With 1 NMe₂, the Zr atom has moved 2.2 Å from its place in the rebuilt surface.", "r²SCAN+rVV10": -0.19, "RPBE": -0.7, "ωB97M-V": -0.06}]}, {"quantity": "the energy of the whole removal from this site by that reagent, in eV", "methods_and_checks": ["A model of a step in thermal atomic layer etching. Materials and reagents are varied systematically, so this pair needn't be a known or workable etch. Each value is the energy of its equation's right side less the left, so a large positive one is a very unfavourable step. What isn't in square brackets is a gas. Each gas is the one written molecule, though some would condense or form dimers, as those of Al and Ga do strongly. Plane-wave PAW DFT, with no zero-point terms. Learned potentials proposed the structures, r²SCAN+rVV10 converged them, and any other method is a single point on those. RPBE has no dispersion term, so can put a state that dispersion binds, as it does a large adsorbed molecule, far too high. This sort missed our check against the temperatures at which chlorosilanes and TiCl₄ begin to etch fluoride powders, which tests only an order. Over 17 cases, the energy of an atom's whole removal from one flat face in r²SCAN+rVV10 put 28 of 38 like pairs (74%) in the measured order, where the mark was 75% and chance gives 50%. Those cases rest on seven slabs, and no other ligand or sort of surface was tested. With two or more ligands on the atom, one search alone can miss a far lower form. "], "members": [{"member": "amorphous ZrF₄", "note": "[surface] + Ga(NMe₂)₃ → [vacancy] + ZrF₃(NMe₂) + GaF(NMe₂)₂. Its own record lists a doubt.", "r²SCAN+rVV10": 3.37, "HSE06-D3(BJ)": 3.11, "rev-vdW-DF2": 2.78, "ωB97M-V": 3.42}, {"member": "β-ZrF₄(-111)", "note": "[surface] + Ga(NMe₂)₃ → [vacancy] + ZrF₃(NMe₂) + GaF(NMe₂)₂.", "r²SCAN+rVV10": 3.14, "HSE06-D3(BJ)": 2.8, "rev-vdW-DF2": 2.42, "RPBE": 0.81, "ωB97M-V": 3.19}, {"member": "β-ZrF₄(100)", "note": "[surface] + Ga(NMe₂)₃ → [vacancy] + ZrF₃(NMe₂) + GaF(NMe₂)₂.", "r²SCAN+rVV10": 3.84, "HSE06-D3(BJ)": 3.48, "rev-vdW-DF2": 2.96, "RPBE": 0.94, "ωB97M-V": 3.94}, {"member": "β-ZrF₄(100) with one added ZrF₄ unit", "note": "[surface] + Ga(NMe₂)₃ → [vacancy] + ZrF₃(NMe₂) + GaF(NMe₂)₂. It starts from a rebuilt surface, 0.06 eV below the prepared one in r²SCAN+rVV10, in which the Zr atom has 6 F as neighbours. HSE06-D3(BJ), rev-vdW-DF2 and above all RPBE put the prepared surface below the rebuilt one, which shifts their values wherever only one side is rebuilt.", "r²SCAN+rVV10": 2.49, "HSE06-D3(BJ)": 1.92, "rev-vdW-DF2": 1.6, "ωB97M-V": 2.56}]}]}